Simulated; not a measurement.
{"title": "The residual resistivity of WSi2 (C11b) with H between the sites, 3.2 for each 100 of all its sites", "composition, at.%": {"W": 32.3, "Si": 64.6, "H": 3.1}, "the perfect crystal": "WSi2 (C11b), I4/mmm (139)", "series": ["The residual resistivity of WSi2 (C11b) with H between the sites", "The residual resistivity of WSi2 (C11b) with defects, about 3 for each 100 of all the crystal's sites", "The residual resistivity of conductors with H between the sites, about 3 for each 100 of all the crystal's sites"], "method": "The Kubo–Greenwood formula, summed by our own script on the levels and velocities of plane-wave PAW DFT in VASP 6.6.1, in r²SCAN, PBEsol and LDA, all on structures that PBEsol relaxed at 400 eV on 2×2×2 k-points. Each method has one self-consistent run on each cell, on 8 other inequivalent k-points, at 400 eV, with a Gaussian smearing of 0.1 eV and the PBE PAW datasets H, Si and W. The runs have no spin, and no moments were tried. A periodic cell conducts perfectly by itself, so each one's conductivity, as a mean over directions, was summed with an added scattering rate η of 0.1 to 0.5 eV (a Lorentzian's half width), and fitted to 1/(ρ + aη) + cη. The result is the cells' mean ρ, and the extrapolation is our own. The atoms are at rest, so it leaves out phonons, as well as grain boundaries, surfaces, spin–orbit coupling and localisation beyond the cell.", "structures found by": "Three supercells of different shapes each had 63 W and 126 Si sites. In each, 6 H atoms were put at random, but at least 2.1 Å apart, on images of one place. That place is the lowest that the learned potential PET-MAD found for a lone one, by relaxing it from 8 holes and points between neighbours. Each cell was shaken and relaxed on PET-MAD, and PBEsol then relaxed its atoms and its cell. The disorder is frozen in, and wasn't annealed. We didn't calculate whether the crystal would hold so much, or would hold it in this form, so a real film may instead have other defects, clusters or a second phase.", "our tests": "We compared about 680 of our results with about 3 defects for each 100 sites, in PBEsol, with the dilute limit by another method and program, which they needn't match exactly. In hosts with ample carriers, about 530 defects with no spin gave a median of 0.99 times that limit, with four fifths between 0.78 and 1.22 times, and all between 0.3 and 2.5. Another 70 weak scatterers, whose limit is under 5 µΩ·cm, gave 0.8 to 2.3 times, and 34 that were run with spin 0.2 to 1.9. In semimetals and other hosts with few carriers, 46 gave 0.1 to 3.3 times. That leaves out the cases that we call unresolved and ten whose guests lay in another place, and no larger amount was compared. The functionals share these errors, so their spread is no bound on them.", "lab check": "This method narrowly passed its lab check on crystals. r²SCAN (or PBEsol, for three with moments) was off by a factor of 1.32 on average, where our limit for passing is 1.35, against the measured residual resistivities of 21 crystals with 2 to 26% of vacancies or solutes. It gave 0.6 to 1.3 times the measured value, but 3.5 times for one nitride whose perfect crystal is unstable. It put in the right order all ten pairs that differ only in amount, and whose measured values differ by over 20%. None had interstitials or exchanged atoms, and none was of NiAl, TiN, Ru, Mo, Rh or Ir.", "doubts": ["The perfect crystal should give zero, but gives 1.3 µΩ·cm in r²SCAN, 1.2 µΩ·cm in PBEsol and 1.2 µΩ·cm in LDA, as the fit can take low transitions between a crystal's own bands for scattering. This value may be too high by about as much.", "Some of these results are doubtful; see the notes after them."], "the methods' range, as % of their mean": 23, "each element's rough share of the states at the Fermi level within the atoms' spheres, in r²SCAN, %": {"W": 76, "Si": 24, "H": 0}, "the first cell": {"vectors, Å": [[-11.242, 4.82, 3.914], [6.422, 9.639, 7.824], [1.607, 8.031, -11.737]], "atoms, Å": [["H", -4.82, 6.47, 0.9], ["H", -1.6, 3.2, -0.91], ["H", -3.21, 11.25, -0.91], ["H", -1.61, 12.83, 8.74], ["H", -8.03, 12.86, -0.91], ["H", 1.61, 19.22, -0.9], ["Si", 1.61, 8.03, -9.11], ["Si", 1.58, 8.03, -6.54], ["Si", -1.58, 11.23, -9.1], ["Si", -1.6, 11.25, -6.52], ["Si", -1.6, 4.96, -1.33], ["Si", -1.6, 4.83, 1.31], ["Si", 0.0, 6.42, -5.21], ["Si", 0.02, 6.44, -2.63], ["Si", 1.61, 11.25, -9.11], ["Si", 1.58, 11.26, -6.54], ["Si", 1.6, 4.83, -1.29], ["Si", 1.61, 4.83, 1.3], ["Si", -6.43, 12.85, -5.21], ["Si", -6.42, 12.88, -2.64], ["Si", -6.43, 6.45, 2.65], ["Si", -6.43, 6.43, 5.21], ["Si", -4.82, 8.05, -1.31], ["Si", -4.82, 8.19, 1.35], ["Si", -3.2, 9.64, -5.2], ["Si", -3.21, 9.62, -2.64], ["Si", -3.21, 12.85, -5.21], ["Si", -3.21, 12.88, -2.63], ["Si", -3.19, 6.44, 2.64], ["Si", -3.21, 6.44, 5.21], ["Si", -1.59, 8.05, -1.3], ["Si", -1.59, 8.04, 1.3], ["Si", 0.0, 9.65, -5.21], ["Si", 0.02, 9.63, -2.63], ["Si", 0.0, 12.86, -5.21], ["Si", 0.01, 12.88, -2.63], ["Si", 0.01, 6.43, 2.62], ["Si", 0.0, 6.43, 5.21], ["Si", 1.61, 8.04, -1.28], ["Si", 1.61, 8.04, 1.3], ["Si", 3.21, 9.79, -5.25], ["Si", 3.21, 9.66, -2.6], ["Si", 3.21, 12.86, -5.21], ["Si", 3.22, 12.85, -2.62], ["Si", 3.21, 6.43, 2.62], ["Si", 3.21, 6.42, 5.2], ["Si", -8.05, 11.1, -1.34], ["Si", -8.03, 11.24, 1.31], ["Si", -6.43, 16.07, -5.21], ["Si", -6.4, 16.08, -2.63], ["Si", -6.45, 9.66, 2.64], ["Si", -6.43, 9.64, 5.21], ["Si", -4.96, 11.25, -1.34], ["Si", -4.83, 11.26, 1.32], ["Si", -3.22, 16.06, -5.21], ["Si", -3.22, 16.06, -2.62], ["Si", -3.18, 9.66, 2.64], ["Si", -3.22, 9.64, 5.21], ["Si", -1.46, 11.26, -1.33], ["Si", -1.59, 11.25, 1.31], ["Si", 0.0, 16.06, -5.21], ["Si", -0.03, 16.04, -2.63], ["Si", 0.01, 9.64, 2.62], ["Si", 0.0, 9.64, 5.21], ["Si", 1.61, 11.25, -1.29], ["Si", 1.61, 11.25, 1.3], ["Si", 3.22, 16.05, -5.21], ["Si", 3.24, 16.03, -2.63], ["Si", 3.21, 9.64, 2.62], ["Si", 3.19, 9.62, 5.19], ["Si", 4.82, 11.25, -1.29], ["Si", 4.81, 11.24, 1.3], ["Si", 6.42, 16.05, -5.21], ["Si", 6.43, 16.06, -2.62], ["Si", -6.43, 12.86, 2.63], ["Si", -6.43, 12.85, 5.21], ["Si", -4.82, 14.47, -1.29], ["Si", -4.82, 14.47, 1.31], ["Si", -4.82, 17.67, -1.29], ["Si", -4.82, 17.67, 1.3], ["Si", -4.83, 11.24, 6.53], ["Si", -4.83, 11.24, 9.12], ["Si", -3.21, 12.86, 2.63], ["Si", -3.22, 12.85, 5.2], ["Si", -1.61, 14.46, -1.29], ["Si", -1.61, 14.46, 1.3], ["Si", -1.64, 17.65, -1.28], ["Si", -1.61, 17.66, 1.3], ["Si", -1.61, 11.23, 6.51], ["Si", -0.03, 19.12, -2.59], ["Si", 0.0, 12.85, 2.62], ["Si", 0.0, 12.85, 5.2], ["Si", 1.61, 14.44, -1.29], ["Si", 1.61, 14.46, 1.3], ["Si", 1.63, 17.49, -1.33], ["Si", 1.6, 17.65, 1.31], ["Si", 1.6, 11.23, 6.52], ["Si", 1.63, 11.23, 9.11], ["Si", 3.21, 12.85, 2.62], ["Si", 3.19, 12.85, 5.19], ["Si", 4.82, 14.45, -1.29], ["Si", 4.82, 14.45, 1.3], ["Si", 4.82, 17.66, -1.29], ["Si", -1.6, 8.03, -6.52], ["Si", 4.82, 11.09, 6.49], ["Si", 0.0, 9.62, -10.42], ["Si", 6.41, 12.85, 2.61], ["Si", 0.01, 3.21, -2.63], ["Si", -4.83, 14.46, 6.52], ["Si", -4.8, 14.44, 9.11], ["Si", -3.22, 16.06, 2.62], ["Si", -3.22, 16.06, 5.2], ["Si", -1.64, 20.88, -1.28], ["Si", -8.03, 11.24, -6.52], ["Si", -1.61, 14.46, 6.51], ["Si", -8.05, 4.97, 1.33], ["Si", -0.01, 16.06, 2.62], ["Si", -0.01, 16.06, 5.2], ["Si", -6.43, 3.33, 2.62], ["Si", -4.82, 11.25, -6.51], ["Si", -4.82, 4.82, -1.32], ["Si", -4.79, 4.71, 1.33], ["Si", -3.2, 6.42, -5.21], ["Si", -3.23, 6.44, -2.64], ["Si", -3.21, 19.27, 2.62], ["Si", -9.66, 9.62, -2.63], ["Si", -9.66, 6.44, 2.63], ["Si", -8.03, 14.46, -6.52], ["Si", -8.04, 8.03, -1.3], ["Si", -8.04, 8.04, 1.3], ["Si", -6.43, 9.64, -5.21], ["Si", -6.42, 9.6, -2.64], ["W", -9.63, 12.85, -7.82], ["W", -3.22, 3.21, 0.01], ["W", -1.6, 4.82, -3.9], ["W", 0.0, 6.42, -7.82], ["W", 0.0, 3.22, 0.01], ["W", 1.61, 4.82, -3.91], ["W", -8.04, 4.82, 3.91], ["W", -6.44, 6.43, 0.0], ["W", -4.82, 8.03, -3.92], ["W", -3.2, 9.64, -7.82], ["W", -4.82, 4.82, 3.91], ["W", -3.2, 6.44, -0.01], ["W", -1.6, 8.03, -3.91], ["W", 0.0, 9.64, -7.82], ["W", -1.61, 4.83, 3.91], ["W", 0.0, 6.43, 0.0], ["W", 1.6, 8.03, -3.91], ["W", 3.21, 9.64, -7.82], ["W", 1.6, 4.82, 3.91], ["W", 3.21, 6.43, 0.0], ["W", -8.03, 11.24, -3.9], ["W", -8.04, 8.03, 3.92], ["W", -6.43, 9.64, 0.0], ["W", -4.82, 11.24, -3.91], ["W", -4.82, 8.04, 3.91], ["W", -3.21, 9.63, 0.01], ["W", -1.6, 11.25, -3.9], ["W", -1.6, 8.04, 3.92], ["W", 0.0, 9.64, 0.0], ["W", 1.6, 11.25, -3.91], ["W", 1.61, 8.03, 3.91], ["W", 3.21, 9.64, 0.0], ["W", -6.42, 16.06, 0.0], ["W", -6.42, 12.85, 7.83], ["W", -6.42, 12.85, 0.01], ["W", -4.82, 14.46, -3.92], ["W", -6.42, 9.64, 7.82], ["W", -4.82, 11.24, 3.91], ["W", -3.22, 12.86, 0.01], ["W", -1.61, 14.46, -3.91], ["W", -1.61, 17.67, -3.91], ["W", -1.6, 11.25, 3.92], ["W", 0.0, 12.86, 0.0], ["W", 1.61, 14.46, -3.91], ["W", 1.61, 17.66, -3.9], ["W", 1.61, 11.25, 3.91], ["W", 3.21, 12.85, 0.0], ["W", 4.82, 14.45, -3.91], ["W", 4.82, 17.67, -3.91], ["W", 4.82, 11.24, 3.92], ["W", 6.42, 12.85, 0.0], ["W", -4.82, 14.46, 3.92], ["W", -3.22, 16.06, 0.0], ["W", -3.22, 12.85, 7.82], ["W", -1.61, 14.46, 3.92], ["W", 0.0, 16.06, 0.0], ["W", 0.02, 12.86, 7.83], ["W", 1.61, 14.46, 3.91], ["W", 3.22, 16.06, 0.0], ["W", -3.21, 19.27, 0.0], ["W", -3.22, 16.07, 7.82], ["W", -1.61, 17.67, 3.91], ["W", -0.02, 19.27, 0.0]]}, "notes_on_the_results": {"doubts": ["In PBEsol and LDA the cells differ so much that the value is over 15% unsure.", "In r²SCAN, PBEsol and LDA a higher range of η moves the value by over 20%.", "In r²SCAN, PBEsol and LDA the cells have so few levels near the Fermi level that the extrapolation is doubtful.", "The perfect crystal has few or slow carriers, which so few k-points sample poorly, so with few or weak defects the value may be off severalfold."]}, "run_times": ["relaxations with the learned potential PET-MAD, and not DFT, 5 runs (55 to 195 atoms): 37 to 63 s each on 4 vCPUs (AMD EPYC).", "PBEsol relaxation, in VASP, 4 runs (189 to 195 atoms): 219 to 550 s each on 32 vCPUs (AMD EPYC, Intel Xeon).", "r²SCAN single point with optical matrix elements, in VASP, 6 runs (189 to 195 atoms): 702 to 2,152 s each on 32 vCPUs (AMD EPYC, Intel Xeon).", "PBEsol single point with optical matrix elements, in VASP, 6 runs (189 to 195 atoms): 388 to 1,125 s each on 32 vCPUs (AMD EPYC, Intel Xeon).", "LDA single point with optical matrix elements, in VASP, 6 runs (189 to 195 atoms): 657 to 2,121 s each on 32 vCPUs (AMD EPYC, Intel Xeon)."]}